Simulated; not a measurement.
{"step": "MoO2F* → MoO2* + F*", "face": "Mo(111)", "about": "Part of a network of reactions for the thermal atomic layer deposition of Mo on itself. The slab was cut from the crystal at rev-vdW-DF2's lattice (a = 3.149 Å), and is 9.7 Å thick, with its lowest 50% of atoms held. In rev-vdW-DF2 its surface energy is 8% above that of the lowest face that was tried, (110). In rev-vdW-DF2's tests of this slab with Cl, CO and an adatom, a finer k-mesh than the energies' moved an energy of adsorption by up to 0.03 eV (1.5%), a wider cell (where the site was the same) by 0.010 eV (0.6%), and more held layers by 0.06 eV (3.7%), where the percentages are of those energies' mean size.", "method": "Plane-wave PAW DFT in our DFT code. rev-vdW-DF2 made the structures and vibrations, from starts that learned potentials proposed, and r²SCAN+rVV10, optB88-vdW and RPBE are single points on those structures. optB88-vdW is close kin to rev-vdW-DF2, so their agreement shows little, and RPBE has no dispersion, so it binds large fragments too weakly. A star marks what is adsorbed. Each fragment is alone in its cell on a clean face, where a film that grows is crowded and rough. Energies are electronic, with no zero-point energy unless they say so. The slab is Mo84, with its lowest 42 atoms held, in a cell of 1.20 nm² by 25 Å, with a dipole correction. Its k-mesh is 2×2 shifted for structures and 3×3 shifted for energies, which are extrapolated from a Gaussian smearing of 0.2 eV. Each energy had a search for lower electronic states. rev-vdW-DF2's also tested for a magnet, and the other methods have spin only where it found one. Wavenumbers are with the slab held still, so by the reduced mass the stretch of a bond to one of its atoms is too low, by up to about half where that atom is much the lighter. Reactants and products are each at their lowest found, and apart, from runs that aren't among those timed here. Atoms count as bonded within 1.22 times the sum of their covalent radii plus 0.1 Å, and hollows of different stacking aren't told apart.", "search": "The learned potential PET-MAD began 18 scans and 40 guesses with the bonds half made, and refined the lowest, which it also tried at 24 other places. Another learned potential climbed from 32 copies of the lowest tops. DFT tried 3 of the lowest paths, and a lower one may exist. Moves between sites and conformers are taken to be faster than the step. One calculator jumped between all these structures, which is the likely cause of any warning on its trajectory's energy.", "known_errors": ["Against 15 barriers of small molecules on Ru, Rh, Ir and NiAl, derived from measurements (three are those of functionals that match molecular beams, one of them RPBE), the mean absolute error was 0.41 eV (46% of the mean size) in rev-vdW-DF2, 0.50 (55%) in r²SCAN+rVV10, 0.35 (39%) in optB88-vdW and 0.16 (18%) in RPBE. On average rev-vdW-DF2 put the 7 from the gas 0.56 eV (77%) too low, the 5 splittings on the surface 0.29 eV (31%) too low and the 3 recombinations 0.28 eV (22%) too high. In rev-vdW-DF2, 29 differences between them of over 0.2 eV (0.87 on average) were 58% off, and 86% had the right sign. So rev-vdW-DF2 missed our pass mark (0.2 eV and 25%, with differences under 50% off and 85% right in sign). RPBE met it. Trends between faces are barely tested. No measured case had a halogen, a precursor or a large ligand, or was on Mo or a silicide.", "In all 26 whole reactions that were checked against tabulated enthalpies (of metal halides, carbonyls and RuO₄), all four methods put the way from the gaseous precursor to the film too far uphill, by a mean 1.6 to 1.9 eV a molecule (47% to 57% of the mean size). Their spread doesn't show this error, and how it's shared among the steps is unknown.", "A random 162 steps were searched again on PET-MAD alone, about three times as hard and from another seed. In rev-vdW-DF2 its top was over 0.1 eV lower (about 14% of a typical barrier) in 24, and that much higher in 11. Only 10 of the lower ones were converged saddles that lead to the products, and those were at most 0.5 eV lower.", "As a test of the program alone, VASP made r²SCAN+rVV10 single points on the same structures for 1099 steps of smaller fragments without spin. Its barriers differed from our DFT code's by a mean 0.004 eV (0.6% of their mean size), and by at most 0.03."], "outcome": "The top is a saddle that was converged on DFT's forces, with a negative curvature along its mode. DFT relaxations from its two sides gave the structures before and after it. Those could stop at 0.05 eV/Å, so either may be a shelf and no true minimum.", "top_above_the_reactants_eV": {"rev-vdW-DF2": 0.29, "r²SCAN+rVV10": 0.4, "optB88-vdW": 0.27, "RPBE": 0.18, "range": "0.22 eV, 77% of their mean size (0.13 eV without RPBE)"}, "reaction_energy_eV": {"rev-vdW-DF2": 0.22, "r²SCAN+rVV10": 0.37, "optB88-vdW": 0.19, "RPBE": 0.1, "range": "0.27 eV, 123% of their mean size (0.18 eV without RPBE)", "signs": "agree"}, "rates": {"about": "By transition-state theory, at kT/h over the highest in free energy of the top and the two sides, with no tunnelling, diffusion or count of equivalent paths. Where two fragments meet, a constant is per site, and is to be multiplied by both coverages. The adsorbate's atoms vibrate harmonically on a rigid slab, with imaginary modes and those under 50 cm⁻¹ raised to that, which understates the entropy of what is loosely bound.", "°C": [200, 300, 400], "forward": {"rev-vdW-DF2_zero_point_change_to_the_top_eV": -0.02, "rev-vdW-DF2_prefactor_over_the_top_at_300_°C_per_s": "1.3e+13", "log10_rate_constant_per_s": {"rev-vdW-DF2": [10.3, 10.8, 11.2], "r²SCAN+rVV10": [9.0, 9.7, 10.3], "optB88-vdW": [10.5, 10.9, 11.3], "RPBE": [11.4, 11.7, 12.0], "range": [2.4, 2.0, 1.7], "range_without_RPBE": [1.5, 1.2, 1.0]}}, "backward": {"rev-vdW-DF2_zero_point_change_to_the_top_eV": 0.0, "rev-vdW-DF2_prefactor_over_the_top_at_300_°C_per_s": "2.3e+12", "log10_rate_constant_per_s": {"rev-vdW-DF2": [11.7, 11.8, 11.9], "r²SCAN+rVV10": [12.0, 12.1, 12.1], "optB88-vdW": [11.6, 11.7, 11.8], "RPBE": [11.5, 11.7, 11.8], "range": [0.5, 0.4, 0.3], "range_without_RPBE": [0.4, 0.4, 0.3]}}}, "in_rev-vdW-DF2": {"apart": {"MoO2F*": "Mo to 7 Mo; F to 1 Mo; O to 2 Mo (×2)", "MoO2*": "Mo to 7 Mo; O to 2 Mo (×2)", "F*": "F to 1 Mo"}, "along_the_path": {"before": {"eV_against_the_top_on_the_structures_mesh": -0.26, "parting_Mo1–F2_Å": 2.19, "bonded": "Mo to 7 Mo; F to 1 Mo; O to 2 Mo (×2)"}, "top": {"eV_against_the_top_on_the_structures_mesh": 0.0, "parting_Mo1–F2_Å": 3.32, "bonded": "Mo to 7 Mo; F to 1 Mo; O to 2 Mo (×2)"}, "after": {"eV_against_the_top_on_the_structures_mesh": -0.19, "parting_Mo1–F2_Å": 4.08, "bonded": "Mo to 7 Mo; F to 2 Mo; O to 2 Mo (×2)"}}, "at_the_top": {"bonds_to_the_slab_Å": {"Mo1–Mo(s)": [2.46, 2.66, 2.82, 2.83, 2.95, 2.95, 3.15], "F2–Mo(s)": [1.9], "O3–Mo(s)": [2.05, 2.14], "O4–Mo(s)": [2.05, 2.15]}, "own_bonds_Å": {"Mo1–O3": 1.98, "Mo1–O4": 1.98}, "bader_charge_e": -2.08, "bader_charges_e": {"Mo1": 0.74, "F2": -0.65, "O3": -1.09, "O4": -1.09}, "work_function_eV": {"clean": 4.27, "with_it": 4.65}, "d_band_centre_of_the_bonded_atoms_when_clean_eV": -0.17, "largest_move_of_a_slab_atom_Å": 0.3, "wavenumbers_cm-1": "23 76 141 147 202 261 280 378 386 536 545 555", "structure_Å": "Mo1 0.00 0.00 0.90; F2 -1.04 2.92 2.08; O3 -1.88 -0.50 1.26; O4 1.78 0.77 1.27; Mo(s) 0.03 -0.11 -1.55; Mo(s) 0.88 -2.57 -0.68; Mo(s) 1.75 1.84 -0.59; Mo(s) -2.52 0.36 -0.59; Mo(s) 2.61 -0.67 0.06; Mo(s) -1.65 -2.15 0.06; Mo(s) -0.86 2.44 0.25"}}, "doubts": ["Some of these results are doubtful; see the notes after them."], "notes_on_the_results": {"doubts": ["On a rigid slab the saddle has no imaginary mode, so its lowest one is left out of the rates."]}, "run_times": ["a search for a fragment's poses with the learned potential PET-MAD (88 atoms): 873 s on 16 vCPUs (Intel Xeon).", "a search for a step's saddles with the learned potential PET-MAD (88 atoms): 826 s on 16 vCPUs (AMD EPYC).", "rev-vdW-DF2 search for a saddle and its ends in our DFT code, with the learned potential PET-MAD choosing the steps, 2 runs (88 atoms): 208 to 1,268 s each on 16 vCPUs (AMD EPYC).", "rev-vdW-DF2 relaxation of a slab in our DFT code (84 atoms): 71 s on 16 vCPUs (Intel Xeon).", "rev-vdW-DF2 single point on a slab in our DFT code, with a search for lower electronic states, 3 runs (84 to 88 atoms): 55 to 1,380 s each on 16 vCPUs (AMD EPYC, Intel Xeon).", "r²SCAN+rVV10 single point on a slab in our DFT code, with a search for lower electronic states, 2 runs (84 to 88 atoms): 183 to 341 s each on 16 vCPUs (AMD EPYC).", "optB88-vdW single point on a slab in our DFT code, with a search for lower electronic states, 2 runs (84 to 88 atoms): 81 to 100 s each on 16 vCPUs (AMD EPYC, Intel Xeon).", "RPBE single point on a slab in our DFT code, with a search for lower electronic states, 2 runs (84 to 88 atoms): 83 to 168 s each on 16 vCPUs (AMD EPYC, Intel Xeon).", "searches for saddles and their ends with a learned potential, and not DFT (88 atoms): 24 s on one shared H100.", "rev-vdW-DF2 force constants of an adsorbate by finite differences in our DFT code (88 atoms): 776 s on 16 vCPUs (Intel Xeon)."]}